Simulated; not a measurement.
{"formula": "NaBe2(BO3)F2", "space_group": "C2", "property": "a calculation that gave no result", "of": {"calculation": "a search for hops corrected by DFT", "settings": {"ion": "F", "by": "vacancy", "directions": 1}}, "method": {"name": "a search for hops corrected by DFT, for the crystal as relaxed in r²SCAN", "program": "UPET 0.3.1, and the DFT code"}, "notes": ["The remaining notes are on the crystal's structure and ground state.", "The gap in r²SCAN is typically 20 to 30% too narrow, by our tests."], "structure": {"cell": {"a": 12.523, "b": 8.674, "c": 7.582, "beta": 113.76}, "sites": [["Na", "2a", 0, 0, 0], ["Na", "2a", 0, 0.3972, 0], ["Na", "2b", 0, 0.263, 0.5], ["Na", "2b", 0, 0.8555, 0.5], ["Be", "4c", 0.1805, 0.4866, 0.7985], ["Be", "4c", 0.188, 0.7652, 0.3004], ["Be", "4c", 0.2163, 0.0172, 0.8048], ["Be", "4c", 0.2237, 0.2348, 0.3047], ["B", "4c", 0.2104, 0.7539, 0.9749], ["B", "4c", 0.2258, 0.4958, 0.4844], ["O", "4c", 0.1993, 0.6751, 0.8118], ["O", "4c", 0.2048, 0.6739, 0.1268], ["O", "4c", 0.2205, 0.4139, 0.6354], ["O", "4c", 0.2244, 0.6529, 0.4859], ["O", "4c", 0.2328, 0.9099, 0.991], ["O", "4c", 0.2381, 0.4198, 0.3351], ["F", "4c", 0.0543, 0.4416, 0.7532], ["F", "4c", 0.0642, 0.8259, 0.247], ["F", "4c", 0.0888, 0.0594, 0.6938], ["F", "4c", 0.0963, 0.196, 0.1872]], "relaxed_in": "r²SCAN", "starting_structure": "a measured one from the Crystallography Open Database"}, "ground_state": {"method": "r²SCAN", "program": "dft", "energy_above_hull_meV_per_atom": 6, "magnetic_order": "none"}, "notes_on_the_results": {"notes": ["No barrier is given for F by vacancies, since one candidate hop's saddle wasn't reached or wasn't sought, and the learned potential's rough energy halfway along it, 1.29 eV in this supercell, leaves open that this hop gives a lower path, once 0.21 eV is allowed for that energy's error. The search ran in the learned potential PET-MAD, in a supercell of 72 atoms that repeats every 8.7 Å, with the crystal's lattice held. The vacancy is made by removing F⁻, against a uniform background charge. In PET-MAD the perfect supercell is slightly unstable: relaxed from small random shifts, its atoms end up to 0.35 Å from their sites, and its energy falls by 0.6 meV per atom, or 0.05 eV in all. The hops are those of the distorted supercell, with one of each kind standing for the rest. As the potential relaxes it in this supercell, without DFT, the vacancy is lowest at F2. It is 0.08 eV higher at F3, 0.13 eV higher at F4 and 0.20 eV higher at F1. In r²SCAN, F2 is the lowest, and F3 is 0.05 eV higher, F4 is 0.11 eV higher and F1 is 0.23 eV higher. Energies are counted from the vacancy's lowest form, and the potential's values, in the same supercell, are in brackets. Those values and all of the potential's other figures below come from structures that the potential relaxed and DFT didn't. The vacancy's hops calculated in r²SCAN are one from F2 to F3, of 2.94 Å, with its saddle at 1.16 eV (1.17); one from F2 to F1, of 3.65 Å in the ab plane, at 1.22 eV (1.28); one from F2 to F4, of 3.29 Å, at 1.29 eV (1.31); one from F4 to F1, of 3.00 Å, at 1.33 eV (1.35); one from F3 to F3, of 2.88 Å in the ac plane, at 1.35 eV (1.35); one from F3 to F4, of 3.04 Å, at 1.37 eV (1.40); one from F3 to F4, of 3.89 Å, at 1.38 eV (1.38); one from F2 to F1, of 5.12 Å, at 1.44 eV (1.46); one from F3 to F1, of 3.40 Å, at 1.50 eV (1.45). For the lowest vacancy, DFT's energy is that of a structure which the potential relaxed and DFT didn't. The potential's own energies, on structures that it relaxed and DFT didn't, give 1.35 eV in this supercell. Taken as they stand, DFT's give a path along b at 1.33 eV. That figure is at best an upper limit, and doesn't count as a value. In the supercell the potential has 1.17 eV for the saddle that limits its own easiest path, and on the same structures, with no atom moved, a second potential, PET-OMat, has 1.10 eV."]}, "run_times": {"this_calculation": ["The learned potential PET-MAD, relaxations and nudged elastic bands for a vacancy's hops, then single points of the smaller cell in PET-OMat (71 atoms, at least 28 paths, minima and saddles relaxed again with 287 atoms): 4.9 h on 16 vCPUs (AMD EPYC).", "The learned potential PET-MAD, finite-difference Hessian to precondition DFT's steps, 13 runs (71 atoms): 70 to 84 s each on 4 vCPUs (AMD EPYC), summing to 17 min.", "r²SCAN single point, 25 runs (71 atoms, 1 k-point, charged cell): 12 to 28 s each on 4 vCPUs (Intel Xeon), summing to 6.7 min.", "Together these used 81 vCPU-hours."]}}